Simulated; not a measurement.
{"formula": "AgBi2F12", "space_group": "P-1", "property": "effective masses", "method": {"name": "r²SCAN+rVV10 without spin–orbit coupling or phonons, as the bare bands' conductivity masses, averaged over each edge's carriers at 300 K", "program": "The DFT code and BoltzTraP2 26.3.1"}, "notes": ["A carrier's mass is the harmonic mean over directions.", "The distance to the next band is the least at one k-point, among the states within 0.1 eV of the edge.", "The moments are held in their order, which a real crystal may have lost at 300 K. Another order, even of nearly the same energy, can halve or double a heavy mass.", "Values are capped at 50 mₑ. A heavier mass is only rough, and the interpolation's noise can make it far too light.", "The remaining notes are on the crystal's structure and ground state.", "Without a U, the gap in r²SCAN+rVV10 of a compound with moments on an open d shell can be several times too narrow.", "r²SCAN+rVV10 can choose the wrong magnetic order, or give one to a crystal that really has none."], "caution": "Some of these results are doubtful; see the notes after them.", "structure": {"cell": {"a": 5.022, "b": 5.487, "c": 8.683, "alpha": 76.92, "beta": 89.77, "gamma": 66.97}, "sites": [["Ag", "1a", 0, 0, 0], ["Bi", "2i", 0.2297, 0.5286, 0.719], ["F", "2i", 0.1843, 0.2378, 0.2784], ["F", "2i", 0.1663, 0.2659, 0.6169], ["F", "2i", 0.1941, 0.2817, 0.9347], ["F", "2i", 0.2968, 0.7497, 0.8711], ["F", "2i", 0.3142, 0.7602, 0.5342], ["F", "2i", 0.3459, 0.7023, 0.2204]], "relaxed_in": "r²SCAN+rVV10", "starting_structure": "a measured one from the Crystallography Open Database"}, "values": {"electron_mass_mₑ": 31, "electron_masses_by_direction_mₑ": {"at 3° from b": 14, "at 10° from the normal to the bc plane": 47, "at 4° from the normal to the ab plane": "over 50"}, "electron_mass_within_layers_mₑ": 21, "electron_density_of_states_mass_mₑ": 14, "effective_density_of_conduction_states_at_300_K_per_cm3": 1.4e+21, "distance_to_the_next_conduction_band_of_its_spin_eV": 0.79, "hole_mass_mₑ": 13, "hole_masses_by_direction_mₑ": {"at 34° from the normal to the bc plane": 4.8, "at 35° from a": "over 50", "at 13° from the normal to the ab plane": "over 50"}, "hole_mass_within_layers_mₑ": 9.1, "hole_density_of_states_mass_mₑ": 11, "effective_density_of_valence_states_at_300_K_per_cm3": 8.7e+20, "distance_to_the_next_valence_band_of_its_spin_eV": 0.19}, "ground_state": {"method": "r²SCAN+rVV10", "program": "dft", "energy_above_hull_meV_per_atom": 0, "magnetic_order": "antiferromagnetic"}, "notes_on_the_results": {"notes": ["Electrons: 13.8 mₑ at 3° from b, 46.9 at 10° from the normal to the bc plane and 430 at 4° from the normal to the ab plane, with a harmonic mean of 31.3. Within the layers the mass runs from 13.8 mₑ at 3° from b to 47.2 at 6° from the normal to the bc plane, with a harmonic mean of 21.4. Their density-of-states mass, with all bands and valleys, is 14.4 mₑ. At the edge's own wavevector, the next band of its spin lies 1.66 eV higher. Among the states within 0.1 eV of the edge, that vertical distance falls to about 0.79 eV.", "Holes: 4.85 mₑ at 34° from the normal to the bc plane, 65 at 35° from a and 95 at 13° from the normal to the ab plane, with a harmonic mean of 12.9. Within the layers the mass runs from 4.86 mₑ at 35° from the normal to the bc plane to 66 at 33° from a, with a harmonic mean of 9.05, or 8.85 with the heavier counted as 50. Their density-of-states mass, with all bands and valleys, is 10.6 mₑ. At the edge's own wavevector, the next band of its spin lies 0.27 eV lower. Among the states within 0.1 eV of the edge, that vertical distance falls to about 0.19 eV.", "The gap of these bands, 1.07 eV, is well under HSE06's, 2.86, so their edges may be other states than the real ones, or have other shapes.", "The magnetic cell is twice as large as the crystal's primitive cell. That folds the bands, so the next band can be the same one, brought from another wavevector.", "The remaining notes are on the crystal's structure and ground state.", "Its volume ends 6% smaller than in the measured structure from which it began. The calculation leaves out thermal and zero-point expansion."], "on_the_method": {"known_error": "We have no test on magnets or on bands as narrow as its electrons' and holes', whose masses depend strongly on the functional, and whose real carriers often hop as small polarons."}}, "run_times": {"this_property": ["r²SCAN+rVV10 single point with band energies, 6 runs (30 atoms, 96 k-points, spin-polarised): from 48 s (bands at 58 k-points) to 1.9 min (bands at 160 k-points) on 16 vCPUs (AMD EPYC), summing to 8.7 min.", "BoltzTraP2, band interpolation and Boltzmann transport (30 atoms, 8 bands, 247 irreducible k-points): 4 s on 4 vCPUs (Intel Xeon).", "Together these used 2.3 vCPU-hours."]}}